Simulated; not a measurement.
{"formula": "Hf3Pt4Si4", "space_group": "Immm", "property": "orbital make-up of the electronic states", "method": {"name": "r²SCAN, with Löwdin's projections of the states", "program": "our DFT code", "known_error": "In our tests on 61 crystals, our DFT code and VASP agreed within 0.05 eV on a centre and 1 point on a share nine times in ten, but another choice of orbitals often changes a share by 10 to 60% of itself, and typically moves a centre by 0.1 eV, or by 0.3 for an early metal's d and 0.7 for a metal's p."}, "notes": ["Our DFT code projects the states on free atoms' orbitals, made orthogonal by Löwdin's method, and our own script averages over energy, so counts and shares are approximate.", "A shell's centre is the mean energy of the middle 80% of its filled states, over all its element's atoms, and its marks are the means around their 10% and 90% points. Its count includes its share of the bonds, so a formally empty shell has one too.", "Energies are from the Fermi level, and states are counted down to −12 eV, or −17 for Hf 5d and Si 3p. A shell may have gaps between its marks, so its centre is a mean and needn't be a level. Weight in a distant band can pull a mark far out, and the centre too.", "Densities of states are of both spins, and are converged to about 5%, except beside narrow peaks and in dips. Those at the Fermi level are averaged over about 0.1 eV, so beside a steep edge they take in its tail.", "The rest of the states lies in shells that aren't named, such as most elements' outer s, or in no orbital, as between the atoms. Most metals' empty p shells aren't projected on, so their neighbours' counts and shares take in part of that weight.", "These states are calculated without spin–orbit coupling, which would split Hf 5d and Pt 5d."], "structure": {"cell": {"a": 4.002, "b": 6.771, "c": 12.988}, "sites": [["Hf", "2a", 0, 0, 0], ["Hf", "4j", 0.5, 0, 0.3804], ["Pt", "8l", 0, 0.2932, 0.3278], ["Si", "4h", 0, 0.1849, 0.5], ["Si", "4i", 0, 0, 0.2134]], "relaxed_in": "r²SCAN", "starting_structure": "a calculated one from the Alexandria database"}, "values": {"filled_shells": {"Hf 5d": {"electrons_per_atom": 3.1, "centre_eV": -3.22, "lower_mark_eV": -8.1, "upper_mark_eV": -0.6}, "Pt 5d": {"electrons_per_atom": 8.9, "centre_eV": -4.84, "lower_mark_eV": -7.1, "upper_mark_eV": -2.3}, "Si 3p": {"electrons_per_atom": 3.0, "centre_eV": -4.7, "lower_mark_eV": -7.9, "upper_mark_eV": -1.3}}, "states_at_the_fermi_level_per_eV_per_atom": 0.17, "mean_states_per_eV_per_atom_in_ranges_from_the_fermi_level": {"−1.5 to 0 eV": 0.38, "−0.3 to 0 eV": 0.31, "0 to 0.3 eV": 0.2, "0 to 1.5 eV": 0.41}, "shares_at_the_fermi_level_percent": {"Hf 5d": 47, "Pt 5d": 27, "Si 3p": 16, "the rest": 10}, "states_at_the_fermi_level_per_eV_per_atom_of_its_element": {"Hf 5d": 0.29, "Pt 5d": 0.13, "Si 3p": 0.077}}, "ground_state": {"method": "r²SCAN", "program": "our DFT code", "energy_above_hull_meV_per_atom": 71, "magnetic_order": "none"}, "notes_on_the_results": {"notes": ["Within 1.5 eV of the Fermi level the density of states, per eV and atom and averaged over about 0.1 eV, is highest (0.58) at +1.10 eV. Within 1.5 eV of the Fermi level it is lowest (0.15) at +0.05 eV."]}, "run_times": {"this_property": ["Our DFT code, r²SCAN single point with density of states (11 atoms, 9×9×9 k-mesh, 17×17×17 k-mesh for the density of states): 51 s on 16 vCPUs (AMD EPYC)."]}}